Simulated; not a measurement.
{"formula": "Tl3Ge2Br2Cl5", "space_group": "I4/mmm", "property": "refractive index and optical absorption", "method": {"name": "r²SCAN+rVV10 by independent particles, moved to HSE06's gap, without excitons, local fields, phonons or spin–orbit coupling", "program": "dft", "known_error": "In our tests on 54 crystals with direct gaps over 1.2 eV, it missed the refractive index measured below the gap by 3% on average, while Abbe numbers were about a quarter too high, and absorption near the edge was often only half the measured."}, "notes": ["If p, d or f levels of Tl form a band edge, spin–orbit coupling mixes them, which can shrink the spread between polarisations.", "The onsets share the error of HSE06's gap. In our tests on 150 semiconductors to which it gave 1 to 4 eV, HSE06 missed the measured gap by 0.3 eV on average, and was up to about 1 eV too narrow in ionic ones.", "If this is a halide perovskite, its gap with the coupling is far too narrow: in our tests by 0.5 eV with germanium, and in static cubic cells by 1.1 to 2.1 with tin and 1.5 with lead.", "Coordinates of k are in the reciprocal axes of the conventional cell.", "The remaining notes are on the crystal's structure and ground state.", "Without spin–orbit coupling, the gap in r²SCAN+rVV10 of a halide of Tl or Pb is typically about 10% too narrow."], "caution": "Some of these results are doubtful; see the notes after them.", "values": {"refractive_index_at_long_wavelengths": 2.43, "electronic_permittivity": 5.89, "refractive_index_at_589_nm": 2.65, "refractive_index_at_589_nm_by_polarisation": {"across c": 2.63, "along c": 2.69}, "birefringence_at_long_wavelengths": 0.025, "birefringence_at_589_nm": 0.053, "abbe_number": null, "onset_of_direct_absorption_at_1_per_μm_eV": 1.73, "onset_above_band_gap_eV": 0.01, "onset_of_direct_absorption_at_10_per_μm_eV": 2.46, "direct_absorption_at_589_nm_per_μm": 5.7, "efficiency_of_an_ideal_solar_cell_0.5_μm_thick_by_direct_absorption_percent": 28.3}, "structure": {"cell": {"a": 5.135, "c": 26.6}, "sites": [["Tl", "2a", 0, 0, 0], ["Tl", "4e", 0, 0, 0.1788], ["Ge", "4e", 0, 0, 0.4022], ["Br", "4e", 0, 0, 0.2984], ["Cl", "2b", 0, 0, 0.5], ["Cl", "8g", 0, 0.5, 0.0934]], "relaxed_in": "r²SCAN+rVV10", "starting_structure": "a calculated one from the Alexandria database"}, "ground_state": {"method": "r²SCAN+rVV10", "program": "dft", "energy_above_hull_meV_per_atom": 46, "magnetic_order": "none"}, "notes_on_the_results": {"notes": ["Every transition is moved up by 0.42 eV, which makes the least direct gap 1.73 eV, as in HSE06. That is also its band gap, to within 0.02 eV.", "The transition across r²SCAN+rVV10's least direct gap, at the zone-boundary point k = (0.5, 0.5, 0), is allowed: its Kane energy 2|p|²/m is 3.70 eV, as a mean over polarisations (5.6 across c and 0.00 along c). Another strong transition lies only 0.03 eV higher, and isn't counted.", "Some polarisation reaches 1 per μm at 1.73 eV, and at 2.28 eV all of them do, a spread of 0.55 eV. By axis, it is first reached at 1.73 eV across c and 2.28 eV along c.", "Up to 9 eV, the mean ε₂, smoothed by 0.1 eV, has peaks of 4.9 at 4.2 eV and 7.1 at 6.4 eV.", "Light of 589 nm lies above the direct gap, so the index there is the real part of a complex one, which we haven't tested and which can change fast with the wavelength. The mean index rises by 0.0655 from 656 to 486 nm, for an Abbe number of 25.1, which doesn't count, since the crystal absorbs at or near those wavelengths.", "Sunlight (AM1.5G) offers 21.8 mA/cm² above the band gap of 1.72 eV, of which a film 500 nm thick on a mirror, with no reflection at its front, absorbs 21.6. With only the radiative loss of a perfect absorber with that gap, a film's efficiency would be 28.3%.", "Spin–orbit coupling, which is left out, narrows the least direct gap by 0.07 eV, and may move the onsets by as much."]}, "run_times": {"this_property": ["HSE06 single point with band energies (12 atoms, 49 k-points, bands at 2 k-points): 31 s on 16 vCPUs (Intel Xeon).", "r²SCAN+rVV10 single point with independent-particle optics (12 atoms, 64 k-points, 120 bands, k·p interpolation between the k-points): 62 s on 4 vCPUs (Intel Xeon).", "r²SCAN+rVV10 single point with independent-particle optics (12 atoms, 64 k-points, 1 k-point for the optics, 20 empty bands): 35 s on 4 vCPUs (Intel Xeon).", "Together these used 15 vCPU-minutes."]}}